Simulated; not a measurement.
{"formula": "FrLiSnF6", "space_group": "P312", "property": "spin–orbit splittings at the band edges", "method": {"name": "r²SCAN with spin–orbit coupling", "program": "dft", "known_error": "In our tests on 11 semiconductors with no atom heavier than tellurium, r²SCAN's split-off energies were typically 5% under the measured ones (in Carrier and Wei, arXiv:cond-mat/0403409), while its gaps are usually too narrow, and its spin splittings have had only one test against measurement (Sakano et al., arXiv:1205.3005)."}, "notes": ["The bands, and so the gap, were made self-consistent with spin–orbit coupling, with no atom moved.", "Coordinates of k are in the reciprocal axes of the conventional cell.", "The remaining notes are on the crystal's structure and ground state.", "Nearly all the compounds of Fr from which the hull is built are copies of like elements' compounds, so a missing competing phase is likelier than usual.", "The gap of a halide in r²SCAN is typically 25 to 35% too narrow, by our tests.", "With spin–orbit coupling a gap in r²SCAN is usually too narrow, so it needn't be nearer the real one than the gap without."], "values": {"r²SCAN_gap_without_the_coupling_eV": 6.18, "r²SCAN_gap_with_the_coupling_eV": 5.89, "valence_top_at": "near k = (0.33, 0.33, 0.33)", "conduction_bottom_at": "Γ", "valence_spin_splitting_meV": 3, "conduction_spin_splitting_meV": 0, "conduction_spin_splitting_coefficient_α_eV_Å": "under 0.05"}, "structure": {"cell": {"a": 5.381, "c": 6.751}, "sites": [["Fr", "1a", 0, 0, 0], ["Li", "1d", "1/3", "2/3", 0.5], ["Sn", "1f", "2/3", "1/3", 0.5], ["F", "6l", 0.3888, 0.0107, 0.6661]], "relaxed_in": "r²SCAN", "starting_structure": "a guess, made by putting other elements into another crystal's structure, with its cell estimated from like compounds, by learned potentials and a fit to DFT's volumes"}, "ground_state": {"method": "r²SCAN", "program": "dft", "energy_above_hull_meV_per_atom": 30, "magnetic_order": "none"}, "notes_on_the_results": {"notes": ["Without the coupling, neither edge is a threefold level that lies clear of the other bands, so no split-off energy is given.", "Spins at the valence edge: the band's two branches lie 2.9 meV apart. The edge is a valley away from the k-points at which time reversal makes them meet, so it has no linear coefficient.", "Spins at the conduction edge: the band's two branches lie within 1 meV of each other. Near Γ they have no splitting that is linear in k, or one with a coefficient under 0.05 eV Å."]}, "run_times": {"this_property": ["r²SCAN+SOC single point with band energies (9 atoms, 81 k-points, with a search for the band edges over many further k-points): 2.3 min on 16 vCPUs (Intel Xeon)."]}}